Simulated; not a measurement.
{"series": "Guests making the same hops into vacancies of amorphous Ni₆₀Nb₄₀, in which only the guest changes", "guest": "Ru", "host": "amorphous Ni₆₀Nb₄₀", "what": "One Ru atom on a site of Nb or Ni, hopping into a vacancy of that site's element beside it. A real glass needn't diffuse by vacancies, which can close up, above all when it's warm.", "method": "Plane-wave PAW DFT in our DFT code, in neutral cells at the host's own lattice, with a Gaussian smearing of 0.1 eV and no vibrational terms. r²SCAN relaxed the atoms to about 0.025 eV/Å, and ran climbing-image elastic bands to 0.06, at the one k-point (¼, ¼, ¼) and without the program's default test that a top has only one unstable direction. Its energies are single points with a search for lower electronic states, on a shifted 2×2×2 mesh, with a smooth cutoff centred on 510 eV, and are extrapolated to no smearing. PBEsol and RPBE have the same structures, scaled to the host's volume in that functional, with no relaxation or search of their own, so a very low barrier can come out negative. They start from r²SCAN's state, or for a foreign guest from V to Ni afresh, with a moment on it.", "search": "The learned potential PET-MAD-S 1.6 tried 96 random vacancies, each with up to three of its nearest like atoms. 64 stayed open at both ends of a hop with a barrier, and each took its easiest such hop. r²SCAN ran 12 of them for the host's own atom, and these are among those that it confirmed. So they aren't a fair sample of all its sites, and probably favour that atom over a guest. A guest starts from that atom's band. The potential also relaxed three bowed paths for it, and r²SCAN ran the lowest that went another way, if that was about as low. Other neighbours' hops, and the vacancy's way back round the guest, weren't tried.", "definitions": "The substitution energy is that of exchanging a host atom for the guest, with both elements as reservoirs. It and the binding count from any lower state to which the host relaxed once its atom was put back (host_settled_by_eV). A vacancy's formation energy is against its own element too. The binding is positive where the guest makes the vacancy cheaper to form. The barrier is the path's top over its start. The activation over the host's own atom is the guest's barrier, less that atom's on the same hop and less the binding. An element's reference is its crystal, relaxed in each functional: hexagonal close-packed Ru; body-centred cubic Nb; face-centred cubic Ni (μB an atom: 0.7 in r²SCAN, 0.6 in PBEsol, 0.7 in RPBE). A rate is (kT/h) exp(−barrier/kT), with that prefactor assumed, for a guest that is already at the start. It ignores the hop back, and so is no rate of diffusion. Neighbours lie within 0.45 Å of the sum of the two covalent radii. Charges and volumes are Bader's, and are null where the program warned of unstable basins at or beside the guest, and for Be, whose charges proved erratic. Moments are Hirshfeld's, and in a host that is otherwise no magnet a small one on the cell alone may be an artefact. atoms_near lists those within 3.6 Å of the guest, by their x, y and z from it in Å. band is at the one k-point, and gives each image's distance of the guest from its start in Å, and its energy in eV. Of the other bands, an unfinished one was usually stopped as too high, so its top is no saddle, and one to no well ends under 0.05 eV below its top. band's_warnings are the program's own codes. estimated_change_at_a_relaxed_volume_eV comes from the pressures and the bulk modulus, and isn't included in any value.", "lab_check": "This missed its check. In 14 cases in glasses of metals alone, changes between guests in the main method's mean activation over the host's own atom were set against those in measured activation energies of diffusion (Hahn et al., 1987; Dörner and Mehrer, 1991; Sharma et al., 1994; Faupel et al., 2003). They were off by a mean of 0.28 eV, or 99% of their measured size, and 3 of the 6 over 0.3 eV had the right sign. No barrier, binding, substitution energy or vacancy's energy was checked by itself.", "known_errors": "Sites differ, and one guest's barriers in one host scatter by a median 60% of their mean. A missed path leaves a barrier too high. Twice as many bowed paths from another seed moved 48 barriers by a mean of 0.000 eV (0.0% of their mean size). Going from the one k-point to the mesh moved 1309 barriers of voids and vacancies by a mean of 0.05 eV (5% of their mean size), and a 3×3×3 mesh then moved 16 voids' barriers by a mean of 0.02 eV (1% of their mean size). VASP's r²SCAN, on the same structures, differed from 23 barriers by a mean of 0.005 eV (0.5% of their mean size). The test of a top's order left 13 voids' barriers unchanged, 12 of them in metallic glasses. Three more, in trial cells of nitrides, gave no comparison, as the repeat found a lower start. No larger cell was tried.", "the_host": {"cells": "3 periodic cells with no surface, chosen from four or five for a low energy and no strong Bragg peak, though so small a cell can be partly ordered or demixed. Learned potentials quenched them from the melt (NEP89, under 1 GPa, at about 1, 2 and 6 K/ps). The learned PET-MAD-S 1.6 annealed each briefly and kept whichever of 580 or more local disturbances, swaps of unlike atoms among them, lowered it, and r²SCAN relaxed it to about zero stress. Such a glass can still settle further, and a deposited film can be more porous, less pure or crystalline.", "atoms_in_a_cell": {"Nb": 40, "Ni": 60}, "in_r²SCAN_without_spin": {"density_g_cm3": 8.9, "one_cell's_rough_bulk_modulus_GPa": 210, "states_at_the_Fermi_level_per_eV_and_atom": 0.9, "mean_Bader_charges_e": {"Nb": 0.94, "Ni": -0.62}}}, "over_the_hops": {"on_Nb_sites": {"substitution_energy_eV": {"count": 2, "mean": {"r²SCAN": 0.1, "PBEsol": 0.17, "RPBE": 0.14}, "r²SCAN's_range": [-0.09, 0.3], "r²SCAN's_standard_error": 0.2, "methods'_agreement_beyond_0.05_eV": {"on_each_member's_sign": {"agree": 1, "disagree": 0, "too_close_to_tell": 1}, "on_each_pair's_order": {"agree": 1, "disagree": 0}}}, "binding_to_the_vacancy_eV": null, "barrier_eV": null, "activation_over_the_host's_own_atom_eV": null}, "on_Ni_sites": {"substitution_energy_eV": {"count": 2, "mean": {"r²SCAN": 0.09, "PBEsol": 0.27, "RPBE": 0.17}, "r²SCAN's_range": [0.04, 0.15], "r²SCAN's_standard_error": 0.05, "methods'_agreement_beyond_0.05_eV": {"on_each_member's_sign": {"agree": 1, "disagree": 0, "too_close_to_tell": 1}, "on_each_pair's_order": {"agree": 1, "disagree": 0}}}, "binding_to_the_vacancy_eV": {"count": 2, "mean": {"r²SCAN": 0.1, "PBEsol": 0.1, "RPBE": 0.1}, "r²SCAN's_range": [-0.06, 0.26], "r²SCAN's_standard_error": 0.16, "methods'_agreement_beyond_0.05_eV": {"on_each_member's_sign": {"agree": 1, "disagree": 0, "too_close_to_tell": 1}, "on_each_pair's_order": {"agree": 1, "disagree": 0}}}, "barrier_eV": {"count": 2, "mean": {"r²SCAN": 0.33, "PBEsol": 0.29, "RPBE": 0.23}, "r²SCAN's_range": [0.28, 0.37], "r²SCAN's_standard_error": 0.04, "methods'_agreement_beyond_0.05_eV": {"on_each_member's_sign": {"agree": 2, "disagree": 0}, "on_each_pair's_order": {"agree": 0, "disagree": 1}}}, "activation_over_the_host's_own_atom_eV": {"count": 2, "mean": {"r²SCAN": -0.11, "PBEsol": -0.12, "RPBE": -0.1}, "r²SCAN's_range": [-0.34, 0.13], "r²SCAN's_standard_error": 0.23, "methods'_agreement_beyond_0.05_eV": {"on_each_member's_sign": {"agree": 1, "disagree": 0, "too_close_to_tell": 1}, "on_each_pair's_order": {"agree": 1, "disagree": 0}}}}}, "hops": [{"hop": 1, "cell": 1, "between_sites_of": "Nb", "no_barrier": "Beside this guest, a host atom (Ni) moved into the vacancy, so the guest doesn't make this hop.", "no_binding": "The vacancy didn't stay open beside this guest.", "substitution_energy_eV": {"r²SCAN": -0.09, "PBEsol": -0.03, "RPBE": -0.04}, "barrier_of_the_host's_own_atom_eV": {"r²SCAN": 0.83, "PBEsol": 0.89, "RPBE": 0.91}, "vacancy's_formation_energy_with_no_guest_eV": {"r²SCAN": 2.83, "PBEsol": 2.92, "RPBE": 2.54}, "in_r²SCAN": {"with_no_vacancy": {"distance_from_the_site_Å": 0.1, "neighbours": {"Nb": {"count": 8, "shortest_Å": 2.72, "mean_Å": 2.94}, "Ni": {"count": 7, "shortest_Å": 2.7, "mean_Å": 2.87}}, "charge_e": -0.82, "volume_Å³": 18.7, "moment_μB": 0.0}, "at_the_start": {"neighbours": {"Nb": {"count": 6, "shortest_Å": 2.63, "mean_Å": 2.79}, "Ni": {"count": 8, "shortest_Å": 2.73, "mean_Å": 2.92}}, "charge_e": -0.81, "volume_Å³": 18.6, "moment_μB": 0.0, "atoms_near": "Nb -2.59 -0.40 -0.14; Nb 0.07 -2.02 1.72; Nb 0.70 0.95 -2.38; Ni 2.35 -0.52 1.29; Nb -1.40 2.09 1.10; Ni -1.59 1.83 -1.38; Ni -1.36 -0.49 -2.42; Ni -1.58 -0.17 2.43; Ni 1.68 -2.36 -0.30; Ni 0.64 0.31 2.87; Nb 1.66 2.04 1.49; Nb -1.01 -2.69 -0.95; Ni 0.77 -1.75 -2.42; Ni 2.86 -0.16 -1.28"}}}, {"hop": 2, "cell": 1, "between_sites_of": "Nb", "no_barrier": "Beside this guest, a host atom (Ni) moved into the vacancy, so the guest doesn't make this hop.", "no_binding": "The vacancy didn't stay open beside this guest.", "substitution_energy_eV": {"r²SCAN": 0.3, "PBEsol": 0.38, "RPBE": 0.31}, "barrier_of_the_host's_own_atom_eV": {"r²SCAN": 0.77, "PBEsol": 0.83, "RPBE": 0.78}, "vacancy's_formation_energy_with_no_guest_eV": {"r²SCAN": 2.2, "PBEsol": 2.27, "RPBE": 2.02}, "in_r²SCAN": {"with_no_vacancy": {"distance_from_the_site_Å": 0.1, "neighbours": {"Nb": {"count": 5, "shortest_Å": 2.55, "mean_Å": 2.88}, "Ni": {"count": 9, "shortest_Å": 2.53, "mean_Å": 2.75}}, "charge_e": -0.5, "volume_Å³": 16.9, "moment_μB": 0.0}, "at_the_start": {"neighbours": {"Nb": {"count": 4, "shortest_Å": 2.51, "mean_Å": 2.82}, "Ni": {"count": 10, "shortest_Å": 2.51, "mean_Å": 2.77}}, "charge_e": -0.47, "volume_Å³": 17.0, "moment_μB": 0.0, "atoms_near": "Nb -2.38 -0.23 0.77; Ni 1.85 -0.11 -1.69; Ni 0.37 -2.21 -1.14; Ni -1.26 2.27 0.12; Nb -0.11 1.47 2.22; Ni 1.20 2.44 0.25; Ni -0.26 -0.43 -2.75; Ni -0.67 -1.12 2.49; Ni -2.04 0.86 -1.75; Ni -1.97 -1.61 -1.28; Ni 1.64 -0.48 2.39; Nb 0.36 2.07 -2.12; Ni 2.34 -2.01 -0.01; Nb 3.03 0.37 0.55; Ni 1.06 -2.79 1.95"}}}, {"hop": 3, "cell": 2, "between_sites_of": "Ni", "barrier_eV": {"r²SCAN": 0.28, "PBEsol": 0.26, "RPBE": 0.26}, "end_over_start_eV": {"r²SCAN": -0.55, "PBEsol": -0.64, "RPBE": -0.5}, "substitution_energy_eV": {"r²SCAN": 0.04, "PBEsol": 0.23, "RPBE": 0.09}, "binding_to_the_vacancy_eV": {"r²SCAN": 0.26, "PBEsol": 0.23, "RPBE": 0.21}, "activation_over_the_host's_own_atom_eV": {"r²SCAN": -0.34, "PBEsol": -0.32, "RPBE": -0.24}, "barrier_of_the_host's_own_atom_eV": {"r²SCAN": 0.36, "PBEsol": 0.36, "RPBE": 0.3}, "vacancy's_formation_energy_with_no_guest_eV": {"r²SCAN": 2.02, "PBEsol": 2.16, "RPBE": 1.91}, "log10_of_the_hop's_rate_per_s": {"100 °C": {"r²SCAN": 9.1, "PBEsol": 9.4, "RPBE": 9.4, "spread": 0.3}, "400 °C": {"r²SCAN": 11.0, "PBEsol": 11.2, "RPBE": 11.2, "spread": 0.2}}, "in_r²SCAN": {"with_no_vacancy": {"distance_from_the_site_Å": 0.1, "neighbours": {"Nb": {"count": 6, "shortest_Å": 2.39, "mean_Å": 2.77}, "Ni": {"count": 6, "shortest_Å": 2.45, "mean_Å": 2.65}}, "charge_e": -0.91, "volume_Å³": 17.1, "moment_μB": 0.0}, "at_the_start": {"neighbours": {"Nb": {"count": 6, "shortest_Å": 2.46, "mean_Å": 2.79}, "Ni": {"count": 5, "shortest_Å": 2.4, "mean_Å": 2.72}}, "charge_e": -0.9, "volume_Å³": 18.8, "moment_μB": 0.0, "atoms_near": "Ni 1.89 0.69 1.31; Nb -1.22 -2.13 -0.22; Nb -2.20 0.88 0.73; Ni -1.26 1.49 -1.76; Nb 0.60 -0.69 -2.48; Ni 2.43 0.55 -1.02; Nb -0.25 -1.24 2.44; Ni 0.89 2.34 -1.20; Nb 0.34 2.77 1.10; Ni -0.25 1.26 2.84; Nb -2.22 -0.57 -2.51"}, "at_the_top": {"neighbours": {"Nb": {"count": 5, "shortest_Å": 2.4, "mean_Å": 2.79}, "Ni": {"count": 5, "shortest_Å": 2.39, "mean_Å": 2.79}}, "charge_e": -0.8, "volume_Å³": 18.8, "moment_μB": 0.0, "atoms_near": "Ni 1.39 1.43 1.32; Nb -1.74 -1.64 -0.21; Nb 0.20 -0.19 -2.55; Ni 2.14 1.13 -0.99; Nb -0.70 -0.70 2.48; Ni -1.30 1.76 -1.65; Nb -2.36 1.37 0.68; Ni 0.50 -2.66 -1.46; Ni 0.61 2.91 -1.01; Ni 3.00 -0.52 1.00; Ni 0.05 -3.35 0.84; Ni -0.67 1.86 2.87; Nb 2.83 -1.20 -1.74"}, "moving_most_across_the_top": "the guest", "at_the_end": {"neighbours": {"Nb": {"count": 6, "shortest_Å": 2.54, "mean_Å": 2.88}, "Ni": {"count": 6, "shortest_Å": 2.47, "mean_Å": 2.62}}, "charge_e": -0.79, "volume_Å³": 17.8, "moment_μB": 0.0}, "jump_Å": 1.83, "neighbours_left_behind": 6, "other_atoms_that_moved_over_1_Å": [], "band": [[0.0, 0.0], [0.2, 0.09], [0.7, 0.29], [1.2, 0.1], [1.6, -0.31], [1.8, -0.44], [1.8, -0.47]], "moved_with_spin": false, "rise_in_the_cell's_pressure_from_start_to_top_GPa": -0.26, "estimated_change_at_a_relaxed_volume_eV": {"barrier": 0.0}}}, {"hop": 4, "cell": 3, "between_sites_of": "Ni", "barrier_eV": {"r²SCAN": 0.37, "PBEsol": 0.31, "RPBE": 0.21}, "end_over_start_eV": {"r²SCAN": -0.56, "PBEsol": -0.57, "RPBE": -0.5}, "substitution_energy_eV": {"r²SCAN": 0.15, "PBEsol": 0.31, "RPBE": 0.25}, "binding_to_the_vacancy_eV": {"r²SCAN": -0.06, "PBEsol": -0.03, "RPBE": -0.01}, "activation_over_the_host's_own_atom_eV": {"r²SCAN": 0.13, "PBEsol": 0.09, "RPBE": 0.04}, "barrier_of_the_host's_own_atom_eV": {"r²SCAN": 0.3, "PBEsol": 0.25, "RPBE": 0.17}, "vacancy's_formation_energy_with_no_guest_eV": {"r²SCAN": 1.45, "PBEsol": 1.59, "RPBE": 1.39}, "log10_of_the_hop's_rate_per_s": {"100 °C": {"r²SCAN": 7.9, "PBEsol": 8.7, "RPBE": 10.1, "spread": 2.2}, "400 °C": {"r²SCAN": 10.4, "PBEsol": 10.8, "RPBE": 11.6, "spread": 1.2}}, "in_r²SCAN": {"with_no_vacancy": {"distance_from_the_site_Å": 0.2, "neighbours": {"Nb": {"count": 7, "shortest_Å": 2.47, "mean_Å": 2.81}, "Ni": {"count": 4, "shortest_Å": 2.47, "mean_Å": 2.57}}, "charge_e": -0.94, "volume_Å³": 17.8, "moment_μB": 0.0}, "at_the_start": {"neighbours": {"Nb": {"count": 7, "shortest_Å": 2.48, "mean_Å": 2.77}, "Ni": {"count": 3, "shortest_Å": 2.44, "mean_Å": 2.58}}, "charge_e": -1.06, "volume_Å³": 18.9, "moment_μB": 0.0, "atoms_near": "Ni -0.86 -0.70 2.17; Nb -0.08 -1.93 -1.55; Nb -0.45 1.94 -1.54; Ni 2.18 -0.72 -1.04; Nb -0.07 1.77 2.02; Nb 1.73 -0.77 1.95; Nb 2.20 1.68 -0.09; Ni -2.38 0.32 -1.38; Nb -2.51 -1.39 0.42; Nb -0.30 -3.10 1.18; Ni -1.10 -0.53 -3.33"}, "at_the_top": {"neighbours": {"Nb": {"count": 7, "shortest_Å": 2.41, "mean_Å": 2.85}, "Ni": {"count": 4, "shortest_Å": 2.46, "mean_Å": 2.75}}, "charge_e": -0.92, "volume_Å³": 19.0, "moment_μB": 0.0, "atoms_near": "Nb 0.66 1.11 2.04; Nb 0.22 1.04 -2.21; Ni -0.24 -1.54 1.91; Ni -1.90 -0.44 -1.70; Nb 2.64 0.99 -0.48; Nb 0.39 -2.44 -1.45; Ni -1.86 2.04 -1.01; Nb -2.02 -2.15 0.18; Nb 2.15 -1.46 1.45; Ni 0.92 2.87 0.01; Ni 2.61 -1.32 -1.39; Ni -1.46 2.44 1.87; Nb -2.28 0.03 2.58"}, "moving_most_across_the_top": "the guest", "at_the_end": {"neighbours": {"Nb": {"count": 4, "shortest_Å": 2.5, "mean_Å": 2.61}, "Ni": {"count": 6, "shortest_Å": 2.43, "mean_Å": 2.53}}, "charge_e": -0.73, "volume_Å³": 16.7, "moment_μB": 0.0, "cell's_moment_μB": 1.7}, "jump_Å": 2.44, "neighbours_left_behind": 5, "other_atoms_that_moved_over_1_Å": [], "band": [[0.0, 0.0], [0.3, 0.11], [1.0, 0.35], [1.5, 0.01], [2.0, -0.49], [2.3, -0.58], [2.4, -0.6]], "moved_with_spin": false, "rise_in_the_cell's_pressure_from_start_to_top_GPa": -0.1, "estimated_change_at_a_relaxed_volume_eV": {"barrier": 0.0}}}], "run_times": ["r²SCAN relaxations and elastic bands in our DFT code, for a hop into a vacancy, 8 runs (99 atoms): 26 to 111 s each on one H200.", "searches for lower electronic states, and single points in r²SCAN, PBEsol and RPBE, in our DFT code, 15 runs (99 to 100 atoms): 40 to 145 s each on one H200.", "a search for paths on the learned potential PET-MAD-S 1.6, 4 runs (99 atoms): 340 to 1,237 s each on 4 vCPUs (AMD EPYC, Intel Xeon).", "r²SCAN relaxations in our DFT code, of a guest on the host's site, 4 runs (100 atoms): 143 to 225 s each on 8 vCPUs (AMD EPYC, Intel Xeon).", "r²SCAN relaxation of an element's crystal in our DFT code, 3 runs (1 to 2 atoms): 7 to 12 s each on 8 vCPUs (AMD EPYC).", "PBEsol relaxation of an element's crystal in our DFT code, 3 runs (1 to 2 atoms): 7 to 9 s each on 8 vCPUs (AMD EPYC).", "RPBE relaxation of an element's crystal in our DFT code, 3 runs (1 to 2 atoms): 6 to 8 s each on 8 vCPUs (AMD EPYC)."]}